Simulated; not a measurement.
{"formula": "Cu2ZrTeSe2", "space_group": "C2/m", "property": "spin–orbit splittings at the band edges", "method": {"name": "r²SCAN with spin–orbit coupling", "program": "dft", "known_error": "In our tests on 11 semiconductors with no atom heavier than tellurium, r²SCAN's split-off energies were typically 5% under the measured ones (in Carrier and Wei, arXiv:cond-mat/0403409), while its gaps are usually too narrow, and its spin splittings have had only one test against measurement (Sakano et al., arXiv:1205.3005)."}, "notes": ["The bands, and so the gap, were made self-consistent with spin–orbit coupling, with no atom moved.", "The crystal has an inversion, which with time reversal keeps every level twofold, so no band's spins are split.", "Coordinates of k are in the reciprocal axes of the conventional cell.", "The remaining notes are on the crystal's structure and ground state.", "r²SCAN puts Cu's and Ag's filled d levels too high, so such a compound's gap is typically 0.6 to 1.1 eV too narrow, and can close."], "structure": {"cell": {"a": 19.488, "b": 3.943, "c": 6.998, "beta": 96.8}, "sites": [["Cu", "4i", 0.0449, 0, 0.157], ["Cu", "4i", 0.2867, 0, 0.5646], ["Zr", "4i", 0.3506, 0, 0.9504], ["Te", "4i", 0.4189, 0, 0.6216], ["Se", "4i", 0.0852, 0, 0.846], ["Se", "4i", 0.2468, 0, 0.2198]], "relaxed_in": "r²SCAN", "starting_structure": "a calculated one from the Open Quantum Materials Database"}, "values": {"r²SCAN_gap_without_the_coupling_eV": 0.24, "r²SCAN_gap_with_the_coupling_eV": 0.23, "valence_top_at": "zone-boundary point k = (1, 0, 0)", "conduction_bottom_at": "zone-boundary point k = (0, 0, 0.5)", "valence_spin_splitting_meV": 0, "valence_spin_splitting_coefficient_α_eV_Å": 0, "conduction_spin_splitting_meV": 0, "conduction_spin_splitting_coefficient_α_eV_Å": 0}, "ground_state": {"method": "r²SCAN", "program": "dft", "energy_above_hull_meV_per_atom": 40, "magnetic_order": "none"}, "notes_on_the_results": {"notes": ["Without the coupling, neither edge is a threefold level that lies clear of the other bands, so no split-off energy is given."]}, "run_times": {"this_property": ["r²SCAN+SOC single point with band energies (12 atoms, 60 k-points, with a search for the band edges over many further k-points): 22 s on 16 vCPUs (AMD EPYC)."]}}